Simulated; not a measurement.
{"formula": "LaMnInSe3", "space_group": "Cmcm", "property": "orbital make-up of the electronic states", "method": {"name": "r²SCAN+rVV10, with Löwdin's projections of the states", "program": "our DFT code", "known_error": "In our tests on 61 crystals, our DFT code and VASP agreed within 0.05 eV on a centre and 1 point on a share nine times in ten, but another choice of orbitals often changes a share by 10 to 60% of itself, and typically moves a centre by 0.1 eV, or by 0.3 for an early metal's d and 0.7 for a metal's p."}, "notes": ["Our DFT code projects the states on free atoms' orbitals, made orthogonal by Löwdin's method, and our own script averages over energy, so counts and shares are approximate.", "A shell's centre is the mean energy of the middle 80% of its filled states, over all its element's atoms, and its marks are the means around their 10% and 90% points. Its count includes its share of the bonds, so a formally empty shell has one too.", "Energies are from the valence-band top, and states are counted down to −12 eV, or −17 for La 5d, In 5s, In 5p and Se 4p. A shell may have gaps between its marks, so its centre is a mean and needn't be a level. Weight in a distant band can pull a mark far out, and the centre too.", "The shares of the highest filled and the lowest empty state are means over any states that are degenerate with them. Those within 0.3 eV can differ, since a flatter band nearby can outweigh that state.", "The rest of the states lies in shells that aren't named, such as most elements' outer s, or in no orbital, as between the atoms. Most metals' empty p shells aren't projected on, so their neighbours' counts and shares take in part of that weight.", "The d shell of La is wide enough to take in part of the neighbours' states, so its weight in the filled states can be too high.", "The f shell of La is empty in the free atom, so its count is mixed in from other states, and its weight in the filled states depends much on the projection.", "r²SCAN puts the empty f levels of La too low, so their share of the lowest empty states can be too high.", "These states are calculated without spin–orbit coupling, which would split In 5p and Se 4p.", "The remaining notes are on the crystal's structure and ground state.", "Without a U, the gap in r²SCAN+rVV10 of a compound with moments on an open d shell can be several times too narrow.", "r²SCAN+rVV10 can choose the wrong magnetic order, or give one to a crystal that really has none."], "structure": {"cell": {"a": 4.315, "b": 13.798, "c": 11.635}, "sites": [["La", "4a", 0, 0, 0], ["Mn", "4c", 0, 0.4606, 0.25], ["In", "4c", 0, 0.7517, 0.25], ["Se", "4c", 0, 0.0638, 0.25], ["Se", "8f", 0, 0.3616, 0.0713]], "relaxed_in": "r²SCAN+rVV10", "starting_structure": "a calculated one from the Open Quantum Materials Database"}, "values": {"filled_shells": {"La 5d": {"electrons_per_atom": 1.8, "centre_eV": null, "lower_mark_eV": null, "upper_mark_eV": -1.0}, "La 4f": {"electrons_per_atom": 0.2, "centre_eV": -1.46, "lower_mark_eV": -3.3, "upper_mark_eV": -0.5}, "Mn 3d": {"electrons_per_atom": 5.3, "centre_eV": -2.99, "lower_mark_eV": -3.9, "upper_mark_eV": -1.1}, "In 5s": {"electrons_per_atom": 1.9, "centre_eV": -2.94, "lower_mark_eV": -5.0, "upper_mark_eV": -0.5}, "In 5p": {"electrons_per_atom": 1.0, "centre_eV": null, "lower_mark_eV": null, "upper_mark_eV": -1.4}, "Se 4p": {"electrons_per_atom": 4.7, "centre_eV": -2.37, "lower_mark_eV": -4.2, "upper_mark_eV": -0.8}}, "shares_within_0.3_eV_of_the_valence_band_top_percent": {"Se 4p": 56, "In 5s": 24, "Mn 3d": 11, "La 4f": 3, "La 5d": 3, "In 5p": 1, "the rest": 3}, "shares_within_0.3_eV_of_the_conduction_band_bottom_percent": {"Mn 3d": 43, "La 5d": 33, "La 4f": 6, "Se 4p": 6, "In 5p": 5, "the rest": 7}, "shares_of_the_highest_filled_state_percent": {"Se 4p": 58, "In 5s": 22, "Mn 3d": 9, "La 4f": 5, "La 5d": 1, "In 5p": 1, "the rest": 3}, "shares_of_the_lowest_empty_state_percent": {"Mn 3d": 43, "La 5d": 41, "La 4f": 6, "Se 4p": 3, "the rest": 6}}, "ground_state": {"method": "r²SCAN+rVV10", "program": "our DFT code", "energy_above_hull_meV_per_atom": 118, "magnetic_order": "antiferromagnetic"}, "notes_on_the_results": {"notes": ["Part of La 5d lies far down, among the s bands, which pull its lower mark down to −11.2 eV, and can pull its centre too, which comes out at −3.33 eV, so neither is given as a value.", "Part of In 5p lies far down, among the s bands, which pull its lower mark down to −12.4 eV, and can pull its centre too, which comes out at −4.04 eV, so neither is given as a value."]}, "run_times": {"this_property": ["Our DFT code, r²SCAN+rVV10 single point with density of states (24 atoms, 36 k-points, 280-point k-mesh for the density of states, spin-polarised): 4.7 min on 16 vCPUs (Intel Xeon)."]}}